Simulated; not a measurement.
{"series": "Ru in conducting nitrides, on a metal's site", "what_changes": "the host", "about": "These values are gathered from the members' own records, and the series may have further members that aren't given here. A pair of members is compared in the methods that have both. The methods disagree on it if two put it in opposite orders, each by more than any stated margin, and it's otherwise too close to tell if one is within that margin. Signs are counted likewise. A percentage is null where the mean size is within the margin. Agreement between methods doesn't show that they're right.", "quantities": [{"quantity": "the solution energy from the guest's element, with the replaced atom going to its own pure element, in eV", "methods_and_checks": ["Calculated in the DFT code at 0 K, at r²SCAN's structures, which began from a learned potential's search. The other methods are single points. These solution energies haven't been checked against measurements."], "members": [{"member": "TiN (Ti site)", "r²SCAN": 4.96, "PBEsol": 5.05, "RPBE": 4.77, "optB86b-vdW": 4.98}, {"member": "Ti₂AlN (Al site)", "r²SCAN": 0.53, "PBEsol": 0.69, "RPBE": 0.55, "optB86b-vdW": 0.64}, {"member": "Ti₂AlN (Ti site)", "r²SCAN": 2.17, "PBEsol": 2.24, "RPBE": 2.09, "optB86b-vdW": 2.2}, {"member": "Ti₂N (Ti site)", "r²SCAN": 1.98, "PBEsol": 1.94, "RPBE": 1.84, "optB86b-vdW": 1.91}, {"member": "ordered TiAlN₂ (Al site)", "r²SCAN": 3.11, "PBEsol": 3.09, "RPBE": 2.99, "optB86b-vdW": 3.12}, {"member": "ordered TiAlN₂ (Ti site)", "r²SCAN": 4.15, "PBEsol": 4.18, "RPBE": 3.99, "optB86b-vdW": 4.17}, {"member": "ordered Ti₂CN (Ti site)", "r²SCAN": 4.15, "PBEsol": 4.11, "RPBE": 3.92, "optB86b-vdW": 4.1}, {"member": "V₂N (V site)", "r²SCAN": 2.11, "PBEsol": 2.06, "RPBE": 1.95, "optB86b-vdW": 2.03}, {"member": "hexagonal VN (V site)", "r²SCAN": 3.67, "PBEsol": 3.45, "RPBE": 3.39, "optB86b-vdW": 3.49}, {"member": "ZrN (Zr site)", "r²SCAN": 4.79, "PBEsol": 5.28, "RPBE": 4.6, "optB86b-vdW": 5.09}, {"member": "Nb₂N (Nb site)", "r²SCAN": 2.16, "PBEsol": 2.14, "RPBE": 2.02, "optB86b-vdW": 2.1}, {"member": "Nb₄N₃ (Nb site)", "r²SCAN": 2.36, "PBEsol": 2.33, "RPBE": 2.24, "optB86b-vdW": 2.31}, {"member": "hexagonal NbN (Nb site)", "r²SCAN": 3.82, "PBEsol": 3.72, "RPBE": 3.51, "optB86b-vdW": 3.71}, {"member": "orthorhombic MoN (Mo site)", "note": "Its own record lists a doubt.", "r²SCAN": 1.82, "PBEsol": 1.9, "RPBE": 1.8, "optB86b-vdW": 1.88}, {"member": "tetragonal Mo₂N (Mo site)", "note": "Its own record lists a doubt.", "r²SCAN": 0.56, "PBEsol": 0.81, "RPBE": 0.61, "optB86b-vdW": 0.72}, {"member": "HfN (Hf site)", "r²SCAN": 4.04, "PBEsol": 4.74, "RPBE": 3.84, "optB86b-vdW": 4.46}, {"member": "Ta₂N (Ta site)", "r²SCAN": 2.25, "PBEsol": 2.2, "RPBE": 2.07, "optB86b-vdW": 2.15}, {"member": "Ta₄N₅ (Ta site)", "r²SCAN": 3.74, "PBEsol": 4.04, "RPBE": 3.74, "optB86b-vdW": 3.93}, {"member": "Ta₅N₆ (Ta site)", "note": "Its own record lists a doubt.", "r²SCAN": 2.47, "PBEsol": 3.0, "RPBE": 2.62, "optB86b-vdW": 2.84}, {"member": "ordered Ta₄N₃ (Ta site)", "note": "Its own record lists a doubt.", "r²SCAN": 2.28, "PBEsol": 2.37, "RPBE": 2.2, "optB86b-vdW": 2.31}, {"member": "ordered TiTaN₂ (Ta site)", "r²SCAN": 2.77, "PBEsol": 3.8, "RPBE": 2.94, "optB86b-vdW": 3.47}, {"member": "ordered TiTaN₂ (Ti site)", "r²SCAN": 4.5, "PBEsol": 5.18, "RPBE": 4.43, "optB86b-vdW": 4.94}, {"member": "ε-TaN (Ta site)", "note": "Its own record lists a doubt.", "r²SCAN": 3.31, "PBEsol": 3.28, "RPBE": 3.06, "optB86b-vdW": 3.22}, {"member": "θ-TaN (Ta site)", "r²SCAN": 3.95, "PBEsol": 3.83, "RPBE": 3.6, "optB86b-vdW": 3.81}, {"member": "NbO-type WN (W site)", "r²SCAN": 1.39, "PBEsol": 1.45, "RPBE": 1.39, "optB86b-vdW": 1.44}, {"member": "tetragonal W₂N (W site)", "note": "Its own record lists a doubt.", "r²SCAN": 0.53, "PBEsol": 0.63, "optB86b-vdW": 0.6}]}, {"quantity": "the migration barrier of the guest and a vacancy as a pair, along the easiest direction, in eV"}, {"quantity": "the activation energy at a fixed concentration of vacancies, in eV"}, {"quantity": "the binding energy of the lowest pair of the guest and a vacancy, positive where they attract, in eV"}]}